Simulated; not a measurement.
{"material": "P4/mmm Sr₂Nb₅O₉(001) on Pm-3m SmRh(110)", "family": "joints between two conductors", "design": {"substrate": "SmRh", "film": "Sr2Nb5O9", "fit": 1}, "method": "One abrupt interface between two stoichiometric slabs in vacuum, at 0 K, with the film strained to the substrate. Indices are on the axes of each space group's standard setting. Each crystal was relaxed beforehand in r²SCAN+rVV10 in VASP. The learned potential PET-MAD ranked its faces and endings, and with D3 chose the arrangement, and but for magnetic metals and some other magnets set the film's thinning and inner displacements and each slab's far face, which DFT holds as they are. r²SCAN+rVV10 in our DFT code (PAW, 480 eV, dipole correction) relaxed up to 6 Å on each side of the interface, and the same atoms of each slab alone, for up to three pairs of endings. The values are those of the pair with the highest work of separation less the cost of its two cuts, which is the potential's less what the bare slabs gain in DFT.", "check_against_measurements": {"summary": "The works were compared with published values for 30 pairs. The 6 pairs of solid elements, whose values rest on estimated surface energies, were 0.27 J/m² off (root mean square), but the 24 of a metal on a carbide, nitride or boride, mostly measured as liquid drops and then raised by 28% (the median by which the solid metals' calculated surface energies exceed their liquids' measured surface tensions), were 1.3 J/m² too high on average, and their differences hardly beat predicting none (1.15 against 1.26 J/m²). The work functions of 41 faces, nearly all of elements, were 0.31 eV off, and 0.11 eV too low on average. Works between other compounds, and the distance, are unchecked. About a fifth of the library was added after this comparison: most of its magnets, ordered alloys and semimetals, every crystal of over 24 atoms, and those with Pr, Nd or a noble gas.", "properties": {"work of separation": {"bar": "missed, with an error in a change of 1.18 J/m², against a bar of 0.45 and 1.44 for predicting no change", "least_change_taken_as_resolved": "1.45 J/m²"}, "contact potential": {"bar": "missed, with an error in a change of 0.41 eV, against a bar of 0.30 and 0.82 for predicting no change", "least_change_taken_as_resolved": "0.45 eV"}}}, "warnings": ["The 4f electrons of Sm are held in the core, as for a trivalent atom, by pslibrary's PAW files with an added f projector that was set by agreement with VASP.", "Nothing tests how far the two crystals would react in time, or whether this interface could be grown. Other faces, endings or oxygen contents can give very different values."], "caution": "Some of these results are doubtful; see the notes after them.", "substrate": {"formula": "SmRh", "space_group": "Pm-3m", "lattice_lengths_A": [3.468, 3.468, 3.468], "face": "(110)", "cells_in_the_ending": 1, "outer_planes_before_relaxing": "SmRh, SmRh at 2.5 Å", "on_the_relaxed_bare_face": "each element's outermost atom lies at a depth of 0.0 Å for Sm and 0.3 Å for Rh", "bare_work_function_eV": 3.47}, "film": {"formula": "Sr2Nb5O9", "space_group": "P4/mmm", "lattice_lengths_A": [4.14, 4.14, 12.001], "face": "(001)", "cells_in_the_ending": 1, "outer_planes_before_relaxing": "NbO₂, Nb₂O at 2.1 Å", "on_the_relaxed_bare_face": "each element's outermost atom lies at a depth of 0.0 Å for O, 0.1 Å for Nb and 6.0 Å for Sr", "note": "The lattice lengths are the unstrained crystal's, and the bare levels the strained film's.", "bare_work_function_eV": 2.9}, "fit": "6 cells of Sr₂Nb₅O₉(001) on 6 of SmRh(110), with [100] along [1-12], in 102.1 Å² and 156 atoms; the film is strained by +2.6% and −3.3% in the plane and +0.4% along its normal", "values": {"work_of_separation_J_per_m2": 1.65, "shortest_distance_across_A": 2.41, "contact_potential_eV": -0.57}, "standard_errors": {}, "definitions": {"work_of_separation_J_per_m2": "The energy to part the interface into two relaxed slabs, with the film still strained.", "shortest_distance_across_A": "The shortest distance between an atom of the substrate and one of the film.", "contact_potential_eV": "The film's work function less the substrate's, on the bare faces that join."}, "search": ["the learned potential PET-MAD, with D3's dispersion, relaxed 32 placings of 2 pairs of endings, and has a work of separation of 1.78 J/m² for this one", "SmRh ends, before relaxing and in one cell of its face, in SmRh, SmRh at 2.5 Å", "Sr₂Nb₅O₉ ends, before relaxing and in one cell of its face, in NbO₂, Nb₂O at 2.1 Å", "the potential has no spin, and was given Y in place of Sm"], "other_endings": ["in the same DFT with Sr₂Nb₅O₉ ending in SrO, NbO₂ at 2.0 Å, which ranks 0.49 J/m² behind: contact potential −1.75 eV and work of separation 1.17 J/m², with a bare work function of 1.72 eV for Sr₂Nb₅O₉ and O–Sm nearest across (its joined cell's furthest atom, of Sm, moved 0.73 Å)"], "bonding": "shortest distance across 2.41 Å (O–Sm, the film's atom first); contacts within 1.17 times their covalent radii and 0.7 Å of both atoms' shortest: O–Sm 10.8 per nm² at 2.41–3.07 Å, Nb–Rh 5.9 per nm² at 2.65–3.34 Å, Nb–Sm 3.9 per nm² at 2.89–3.00 Å", "structure": {"cell_A": [[6.936, 4.905, 0.0], [-6.936, 9.809, 0.0], [0.0, 0.0, 35.84]], "symbols": "Sm Rh Sm Rh Sm Rh Sm Rh Sm Rh Sm Rh Sm Rh Sm Rh Sm Rh Sm Rh Sm Rh Sm Rh Sm Rh Sm Rh Sm Rh Sm Rh Sm Rh Sm Rh Sm Rh Sm Rh Sm Rh Sm Rh Sm Rh Sm Rh Sm Rh Sm Rh Sm Rh Sm Rh Sm Rh Sm Rh Sr O Nb O O O Sr O O Nb Nb Nb O Nb O O Sr O Nb O O O Sr O O Nb Nb Nb O Nb O O Sr O Nb O O O Sr O O Nb Nb Nb O Nb O O Sr O Nb O O O Sr O O Nb Nb Nb O Nb O O Sr O Nb O O O Sr O O Nb Nb Nb O Nb O O Sr O Nb O O O Sr O O Nb Nb Nb O Nb O O", "substrate_atoms": 60, "positions_from_the_learned_potential_A": [[-3.47, 4.9, 6.97], [-1.73, 7.35, 7.2], [-3.46, 7.36, 9.37], [-1.73, 4.9, 9.28], [-3.47, 4.9, 11.71], [-1.73, 7.36, 11.71], [-3.47, 7.45, 14.14], [-1.82, 4.91, 14.1], [3.37, 9.89, 16.59], [-1.8, 7.13, 16.33], [-3.47, 9.81, 6.97], [-1.73, 12.25, 7.2], [-3.46, 12.26, 9.37], [-1.73, 9.81, 9.28], [-3.47, 9.81, 11.71], [-1.73, 12.26, 11.71], [3.57, 2.53, 13.96], [-1.69, 9.83, 14.14], [-3.4, 10.4, 16.5], [-1.59, 12.52, 16.27], [-6.93, 9.81, 6.97], [1.74, 2.44, 7.2], [0.0, 2.45, 9.37], [-5.2, 9.81, 9.28], [0.0, 0.0, 11.71], [1.73, 2.45, 11.71], [-0.08, 2.37, 13.95], [-5.15, 9.86, 14.12], [0.07, 0.09, 16.63], [1.63, 2.5, 16.04], [0.0, 4.9, 6.97], [1.74, 7.35, 7.2], [0.0, 7.36, 9.37], [1.73, 4.9, 9.28], [0.0, 4.9, 11.71], [1.73, 7.36, 11.71], [-0.06, 7.32, 14.02], [1.72, 4.88, 14.02], [-0.03, 4.69, 16.32], [1.76, 7.29, 16.15], [0.0, 9.81, 6.97], [1.74, 12.25, 7.2], [0.0, 12.26, 9.37], [1.73, 9.81, 9.28], [0.0, 9.81, 11.71], [-5.2, 7.36, 11.71], [0.1, 12.21, 14.21], [1.68, 9.78, 14.14], [-0.16, 9.3, 16.72], [-5.0, 7.72, 16.45], [3.47, 4.9, 6.97], [5.21, 7.35, 7.2], [3.47, 7.36, 9.37], [5.2, 4.9, 9.28], [3.47, 4.9, 11.71], [-1.73, 2.45, 11.71], [3.44, 7.38, 14.02], [5.21, 4.89, 14.13], [3.28, 4.9, 16.5], [5.11, 7.26, 16.1], [-2.57, 11.85, 28.58], [-0.06, 11.18, 28.87], [0.19, 11.35, 26.92], [-1.6, 10.09, 26.91], [-0.95, 13.0, 26.94], [0.08, 11.28, 24.98], [-2.74, 11.73, 24.76], [-1.62, 10.08, 22.99], [-1.04, 12.94, 23.05], [0.1, 11.28, 22.86], [-1.6, 10.09, 20.77], [-1.01, 12.93, 20.91], [-2.75, 11.72, 20.88], [0.16, 11.4, 18.81], [-1.58, 10.02, 18.65], [-0.95, 13.02, 18.78], [-0.25, 8.58, 28.58], [2.25, 7.91, 28.87], [2.5, 8.08, 26.92], [0.71, 6.82, 26.91], [1.36, 9.73, 26.94], [2.39, 8.01, 24.98], [-0.42, 8.46, 24.76], [0.69, 6.79, 23.08], [1.27, 9.66, 23.0], [2.42, 8.03, 22.87], [0.68, 6.8, 20.93], [1.25, 9.66, 20.83], [-0.49, 8.43, 20.95], [2.29, 7.87, 18.76], [0.57, 6.77, 18.87], [1.23, 9.64, 18.65], [2.06, 5.31, 28.58], [4.57, 4.64, 28.87], [4.81, 4.81, 26.92], [3.02, 3.55, 26.91], [3.67, 6.46, 26.94], [4.7, 4.74, 24.98], [1.89, 5.19, 24.76], [3.01, 3.54, 23.03], [3.6, 6.41, 23.06], [4.75, 4.77, 22.87], [3.06, 3.57, 20.86], [3.59, 6.4, 20.89], [1.85, 5.17, 20.95], [4.86, 4.83, 18.94], [3.08, 3.67, 18.76], [3.58, 6.36, 18.77], [-6.03, 9.4, 28.58], [-3.53, 8.73, 28.87], [-3.28, 8.9, 26.92], [-5.07, 7.64, 26.91], [-4.42, 10.55, 26.94], [-3.39, 8.83, 24.98], [-6.2, 9.28, 24.76], [-5.09, 7.62, 23.06], [-4.49, 10.5, 23.01], [-3.34, 8.87, 22.87], [-5.07, 7.63, 20.94], [-4.48, 10.49, 20.83], [-6.22, 9.28, 20.94], [-3.42, 8.74, 18.87], [-5.08, 7.59, 18.8], [-4.43, 10.52, 18.7], [-3.72, 6.13, 28.58], [-1.21, 5.46, 28.87], [-0.97, 5.63, 26.92], [-2.76, 4.37, 26.91], [-2.11, 7.28, 26.94], [-1.08, 5.56, 24.98], [-3.89, 6.01, 24.76], [-2.78, 4.34, 23.03], [-2.19, 7.22, 23.08], [-1.05, 5.56, 22.87], [-2.77, 4.35, 20.85], [-2.21, 7.2, 20.95], [-3.96, 5.97, 20.95], [-1.14, 5.61, 18.92], [-2.92, 4.38, 18.75], [-2.24, 7.2, 18.83], [-1.41, 2.86, 28.58], [1.1, 2.19, 28.87], [1.34, 2.36, 26.92], [-0.45, 1.1, 26.91], [0.2, 4.01, 26.94], [1.23, 2.29, 24.98], [-1.58, 2.74, 24.76], [-0.45, 1.09, 23.04], [0.12, 3.94, 23.01], [1.28, 2.32, 22.86], [-0.46, 1.09, 20.88], [0.12, 3.94, 20.84], [-1.62, 2.72, 20.87], [1.4, 2.44, 18.65], [-0.31, 1.07, 18.77], [0.11, 4.0, 18.69]], "relaxed_positions_A": [[-3.47, 4.9, 6.97], [-1.73, 7.35, 7.2], [-3.46, 7.36, 9.37], [-1.73, 4.9, 9.28], [-3.47, 4.9, 11.71], [-1.73, 7.36, 11.71], [-3.49, 7.45, 14.17], [-1.8, 4.93, 14.18], [3.26, 9.95, 16.75], [-1.96, 7.18, 16.4], [-3.47, 9.81, 6.97], [-1.73, 12.25, 7.2], [-3.46, 12.26, 9.37], [-1.73, 9.81, 9.28], [-3.47, 9.81, 11.71], [-1.73, 12.26, 11.71], [3.56, 2.51, 14.04], [-1.69, 9.83, 14.2], [-3.27, 10.48, 16.7], [-1.47, 12.57, 16.4], [-6.93, 9.81, 6.97], [1.74, 2.44, 7.2], [0.0, 2.45, 9.37], [-5.2, 9.81, 9.28], [0.0, 0.0, 11.71], [1.73, 2.45, 11.71], [-0.07, 2.41, 14.03], [-5.13, 9.9, 14.16], [0.17, 0.07, 16.77], [1.6, 2.52, 16.17], [0.0, 4.9, 6.97], [1.74, 7.35, 7.2], [0.0, 7.36, 9.37], [1.73, 4.9, 9.28], [0.0, 4.9, 11.71], [1.73, 7.36, 11.71], [-0.05, 7.35, 14.08], [1.71, 4.9, 14.09], [-0.02, 4.82, 16.49], [1.83, 7.29, 16.25], [0.0, 9.81, 6.97], [1.74, 12.25, 7.2], [0.0, 12.26, 9.37], [1.73, 9.81, 9.28], [0.0, 9.81, 11.71], [-5.2, 7.36, 11.71], [0.1, 12.2, 14.26], [1.69, 9.76, 14.17], [-0.19, 9.19, 16.9], [-5.02, 7.67, 16.54], [3.47, 4.9, 6.97], [5.21, 7.35, 7.2], [3.47, 7.36, 9.37], [5.2, 4.9, 9.28], [3.47, 4.9, 11.71], [-1.73, 2.45, 11.71], [3.47, 7.38, 14.09], [5.23, 4.88, 14.17], [3.31, 4.86, 16.64], [5.14, 7.17, 16.22], [-2.58, 11.84, 28.75], [-0.07, 11.17, 29.04], [0.18, 11.34, 27.09], [-1.61, 10.08, 27.08], [-0.96, 12.99, 27.11], [0.07, 11.27, 25.15], [-2.75, 11.72, 24.93], [-1.63, 10.07, 23.17], [-1.05, 12.93, 23.22], [0.08, 11.27, 23.04], [-1.61, 10.08, 20.95], [-1.03, 12.91, 21.08], [-2.77, 11.7, 21.02], [0.12, 11.38, 18.93], [-1.63, 10.01, 18.84], [-0.95, 13.01, 19.01], [-0.26, 8.57, 28.75], [2.24, 7.9, 29.04], [2.49, 8.08, 27.09], [0.7, 6.81, 27.08], [1.35, 9.72, 27.11], [2.38, 8.0, 25.15], [-0.43, 8.45, 24.93], [0.68, 6.78, 23.24], [1.26, 9.65, 23.17], [2.41, 8.02, 23.03], [0.67, 6.79, 21.1], [1.24, 9.64, 21.0], [-0.5, 8.42, 21.08], [2.26, 7.82, 18.89], [0.55, 6.76, 19.03], [1.24, 9.62, 18.87], [2.05, 5.3, 28.75], [4.56, 4.63, 29.04], [4.8, 4.81, 27.09], [3.01, 3.54, 27.08], [3.66, 6.45, 27.11], [4.69, 4.73, 25.15], [1.88, 5.18, 24.93], [3.0, 3.53, 23.2], [3.58, 6.39, 23.21], [4.73, 4.76, 23.03], [3.03, 3.54, 21.03], [3.58, 6.39, 21.06], [1.84, 5.16, 21.06], [4.88, 4.83, 19.07], [3.08, 3.63, 18.94], [3.56, 6.34, 18.96], [-6.04, 9.39, 28.75], [-3.54, 8.72, 29.04], [-3.29, 8.89, 27.09], [-5.08, 7.63, 27.08], [-4.43, 10.54, 27.11], [-3.4, 8.82, 25.15], [-6.21, 9.27, 24.93], [-5.11, 7.61, 23.26], [-4.5, 10.49, 23.17], [-3.36, 8.85, 23.05], [-5.09, 7.61, 21.14], [-4.5, 10.48, 21.0], [-6.23, 9.26, 21.09], [-3.47, 8.69, 18.97], [-5.11, 7.55, 19.04], [-4.46, 10.5, 18.89], [-3.73, 6.12, 28.75], [-1.22, 5.45, 29.04], [-0.98, 5.62, 27.09], [-2.77, 4.36, 27.08], [-2.12, 7.27, 27.11], [-1.09, 5.55, 25.15], [-3.9, 6.0, 24.93], [-2.79, 4.33, 23.2], [-2.2, 7.21, 23.27], [-1.07, 5.55, 23.04], [-2.8, 4.33, 21.02], [-2.23, 7.2, 21.15], [-3.97, 5.96, 21.11], [-1.19, 5.58, 19.07], [-2.92, 4.37, 18.93], [-2.2, 7.23, 19.1], [-1.42, 2.85, 28.75], [1.09, 2.18, 29.04], [1.33, 2.35, 27.09], [-0.46, 1.09, 27.08], [0.19, 4.0, 27.11], [1.22, 2.28, 25.15], [-1.59, 2.73, 24.93], [-0.46, 1.07, 23.21], [0.11, 3.93, 23.18], [1.27, 2.31, 23.02], [-0.44, 1.09, 21.05], [0.1, 3.93, 21.02], [-1.63, 2.71, 21.03], [1.39, 2.45, 18.81], [-0.31, 1.07, 18.95], [0.1, 3.99, 18.89]], "largest_force_eV_per_A": 0.277}, "notes_on_the_results": {"known_limit": "Where our DFT code holds a lanthanide's 4f shell in the core, it uses pslibrary's PAW files with an added f projector. That projector was set by agreement with VASP, so a repeat in VASP isn't wholly independent. ", "warnings": ["Relaxation hadn't settled in the joined cell (0.28 eV/Å)."]}, "run_times": ["structure search with the learned potential PET-MAD and D3 (156 atoms): 237 s on 16 vCPUs (AMD EPYC).", "r²SCAN+rVV10 relaxation of a slab in our DFT code, 5 runs (96 to 156 atoms): 345 to 8,147 s each on 16 vCPUs (Intel Xeon).", "r²SCAN+rVV10 single point of a slab in our DFT code (156 atoms): 3,033 s on 60 vCPUs (Intel Xeon).", "r²SCAN+rVV10 relaxation of a slab in our DFT code, 2 runs (60 to 156 atoms): 54 to 1,079 s each on 16 vCPUs (AMD EPYC, Intel Xeon).", "r²SCAN+rVV10 single point of a slab in our DFT code (60 atoms): 135 s on 16 vCPUs (Intel Xeon).", "r²SCAN+rVV10 single point of a slab in our DFT code, 2 runs (96 atoms): 182 to 264 s each on 16 vCPUs (AMD EPYC).", "r²SCAN+rVV10 single point of a slab in our DFT code (156 atoms): 533 s on 60 vCPUs (Intel Xeon)."]}